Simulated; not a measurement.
{"formula": "SrCO3", "space_group": "Pnma", "property": "relaxed structure and ground state", "method": {"name": "rev-vdW-DF2", "program": "VASP 6.6.1", "in_general": "The crystal is relaxed with density functional theory in VASP, a plane-wave PAW code, using rev-vdW-DF2, a nonlocal van der Waals functional, with spin. DFT starts from a learned potential's guess (PET-MAD or PET-OMat) where that lies near the starting structure, and from the starting structure too where the guess goes far. A few collinear magnetic orders are tried wherever a moment survives, and the relaxation keeps the starting symmetry unless such an order lowers it. All this is at 0 K, for perfectly ordered crystals, without zero-point energy, spin–orbit coupling or a Hubbard U. VASP gives the energies, forces and stresses, and our own optimiser moves the atoms and the cell, with the stress corrected for the finite cutoff."}, "values": {"volume_Å3_per_atom": 12.91, "density_g_per_cm3": 3.8, "formation_energy_eV_per_atom": -2.422, "band_gap_eV": 4.42, "least_direct_gap_eV": 4.43, "magnetic_order": "none"}, "structure": {"cell": {"a": 5.979, "b": 5.127, "c": 8.423}, "sites": [["Sr", "4c", 0.2428, 0.25, 0.0835], ["C", "4c", 0.0879, 0.25, 0.7406], ["O", "4c", 0.0985, 0.25, 0.5872], ["O", "8d", 0.0884, 0.0312, 0.8181]], "relaxed_in": "rev-vdW-DF2", "starting_structure": "a measured one from the Crystallography Open Database", "before_relaxation": {"space_group": "Pnma", "cell": {"a": 6.02, "b": 5.093, "c": 8.376}, "sites": [["Sr", "4c", 0.2417, 0.25, 0.0841], ["C", "4c", 0.08, 0.25, 0.742], ["O", "4c", 0.095, 0.25, 0.587], ["O", "8d", 0.088, 0.031, 0.819]]}}, "measured": ["Measured at an unlisted temperature: a = 6.020 Å, b = 5.093 Å and c = 8.376 Å (Pannhorst and Löhn, Zeitschrift für Kristallographie 131, 455, 1970; COD 9008198). The relaxed volume is 0.5% larger. In the measured cell, the relaxed fractional coordinates put every atom within 0.05 Å of its measured place."], "notes_on_the_results": {"notes": ["Relaxed SrCO₃: space group Pnma, 20 atoms in the primitive cell, 12.91 Å³ per atom, 3.80 g/cm³", "Neighbours: Sr has 9 O at 2.57 to 2.73 Å. C has 3 O (1 at 1.29 and 2 at 1.30 Å). O1 has 1 C at 1.29 Å and 3 Sr (1 at 2.57 and 2 at 2.73 Å). O2 has 1 C at 1.30 Å and 3 Sr (1 at 2.59, 1 at 2.65 and 1 at 2.67 Å). The shortest Sr–C distance is 3.03 Å.", "Formation energy: −2.422 eV per atom, from fcc Sr (space group Fm-3m), graphite (space group P6_3/mmc) and O₂ molecules.", "Magnetism: no moments survive from a start with parallel spins.", "Band gap (rev-vdW-DF2): 4.42 eV, indirect, from the zone-boundary point k = (0.5, 0, 0) to Γ. The least direct gap is 4.43 eV, at Γ. Here k is in the reciprocal axes of the conventional cell."]}, "run_times": {"this_calculation": ["VASP, rev-vdW-DF2 single point, 2 runs (20 atoms): 1.7 min (24 k-points, spin-polarised, light settings) and 1.7 min (90 k-points) on 32 vCPUs (AMD EPYC).", "The learned potential PET-OMat, finite-difference Hessian to precondition DFT's relaxation (20 atoms): 16 s on 4 vCPUs (Intel Xeon).", "VASP, rev-vdW-DF2 relaxation (20 atoms, 24 k-points, 3 steps): 3.7 min on 32 vCPUs (AMD EPYC).", "VASP, rev-vdW-DF2 single point with band energies (20 atoms, 36 k-points, bands at 86 k-points): 3.0 min on 32 vCPUs (AMD EPYC).", "Together these used 5.4 vCPU-hours."]}}